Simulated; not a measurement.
{"formula": "La2PdZn3Ga4", "space_group": "P-4m2", "property": "Bader charges", "method": {"name": "r²SCAN, with Bader's analysis of the density", "program": "our DFT code", "known_error": "In our tests on over 100 crystals, our DFT code's and VASP's mean charges of an element differed by 0.01 e in the median, and by about 0.3 e at most, in perchlorates, where our DFT code's match a calculation with all the electrons."}, "notes": ["Sites are numbered by element in the order of the structure's list, and are given only where an element's atoms differ by 0.05 e or more.", "A Bader charge is not an oxidation state: in a salt it's usually smaller, and in an alloy it also counts how the atoms share the space.", "Our own script averages the atoms' charges, and gives any maximum of the density on a bond between two like atoms of a non-metal or metalloid to those atoms.", "Electrons between the atoms, as in an electride, count as an atom's unless the density has a maximum there."], "values": {"mean_charges_e": {"La": 1.5, "Pd": -0.89, "Zn": -0.3, "Ga": -0.3}, "charges_of_unlike_sites_e": {"Zn1": -0.13, "Zn2": -0.39, "Ga1": -0.34, "Ga2": -0.33, "Ga3": -0.27}, "mean_basin_volumes_Å3": {"La": 22.7, "Pd": 21.7, "Zn": 17.3, "Ga": 19.0}}, "structure": {"cell": {"a": 4.318, "c": 10.476}, "sites": [["La", "2g", 0, 0.5, 0.2491], ["Pd", "1a", 0, 0, 0], ["Zn", "1b", 0.5, 0.5, 0], ["Zn", "2g", 0, 0.5, 0.6334], ["Ga", "1c", 0.5, 0.5, 0.5], ["Ga", "1d", 0, 0, 0.5], ["Ga", "2g", 0, 0.5, 0.8719]], "relaxed_in": "r²SCAN", "starting_structure": "a calculated one from the Alexandria database"}, "ground_state": {"method": "r²SCAN", "program": "our DFT code", "energy_above_hull_meV_per_atom": 32, "magnetic_order": "none"}, "run_times": {"this_property": ["Our DFT code, r²SCAN single point with Bader charges (10 atoms, 432 k-points): 40 s on 4 vCPUs (AMD EPYC)."]}}